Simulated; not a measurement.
{"formula": "Ta9VO25", "space_group": "I-4", "property": "surface energy and band edges", "of": {"face": "(2 1 1)", "terminations": ["O, with O at 0.11 Å and Ta at 0.20 Å beneath it as cut", "O, with TaO2 at 0.19 Å, TaO2 at 0.49 Å, O at 0.69 Å and TaO2 at 0.87 Å beneath it as cut"]}, "method": {"name": "r²SCAN on a slab, with HSE06 for the band edges that are marked so", "program": "dft", "known_error": "We haven't tested such a face's values against measurement."}, "notes": ["The cut parts a slightly buckled plane of atoms, and a face that ends in the whole plane can have very different values.", "The cut breaks 11.4 Ta–O (1.83 to 2.27 Å) bonds per nm², for the two new faces together.", "The slab's two sides differ, so its energy and stress are their means, and any pair of numbers is in the order of the terminations.", "The slab is bare and stoichiometric. A learned potential (PET-OMat) chose its cut and starting positions, from which r²SCAN relaxed it, with its middle held. A reconstruction may have been missed.", "The values leave out spin–orbit coupling.", "The remaining notes are on the crystal's structure and ground state.", "In our tests on thirteen oxides of pentavalent V, the gap in r²SCAN was from 13% narrower than the measured one to 30% wider, and more often wider."], "caution": "Some of these results are doubtful; see the notes after them.", "values": {"mean_surface_energy_J_per_m2": 1.38, "ionisation_energy_eV": null, "electron_affinity_eV": null, "mean_tensile_surface_stress_averaged_over_directions_N_per_m": 0.6, "outer_atoms_move_out_from_slab_middle_A": [{"O": 1.43}, {"O": 0.7}]}, "structure": {"cell": {"a": 15.734, "c": 3.828}, "sites": [["Ta", "2a", 0, 0, 0], ["Ta", "8g", 0.1033, 0.2201, 0.9984], ["Ta", "8g", 0.1184, 0.6764, 0.997], ["V", "2c", 0, 0.5, 0.25], ["O", "2b", 0, 0, 0.5], ["O", "8g", 0.0114, 0.7211, 0.9954], ["O", "8g", 0.052, 0.1157, 0], ["O", "8g", 0.0563, 0.4275, 0.4885], ["O", "8g", 0.1128, 0.2524, 0.4975], ["O", "8g", 0.1475, 0.6585, 0.5024], ["O", "8g", 0.1767, 0.7833, 0.0066]], "relaxed_in": "r²SCAN", "starting_structure": "a calculated one from the Materials Project", "slab": {"atoms": 210, "thickness_A": 20.2, "surface_cell": {"a": 11.29, "b": 12.52, "gamma": 94.5}}}, "ground_state": {"method": "r²SCAN", "program": "dft", "energy_above_hull_meV_per_atom": 0, "magnetic_order": "none"}, "notes_on_the_results": {"notes": ["Once relaxed, the slab seems to have an electric field inside, which tilts its levels from one face to the other. So its levels are unreliable, and aren't given as values.", "Relaxing forms new Ta–O bonds of 1.88 Å in place of severed ones.", "It moves O atoms by up to 2.7 Å, so the values are of a face that has rearranged, and may no longer end as it was cut.", "The slab has a gap of at most 0.2 eV, because its faces have states of their own or charge passes between them. Moments or a larger reconstruction could widen the gap and lower the energy.", "The surface stress isn't converged with thickness: a thinner slab gives 1.0 N/m."]}, "run_times": {"this_property": ["The learned potential PET-OMat, first guess at the structure, which DFT may not use (35 atoms): 17 s on 4 vCPUs (AMD EPYC).", "The learned potential PET-OMat, screening and relaxations of candidate slabs, 7 runs: from 13 s (at most 128 atoms) to 9.1 min (at most 200 atoms, 6 faces) on 16 vCPUs (AMD EPYC), summing to 37 min.", "r²SCAN single point, 24 runs: from 20 s (70 atoms, 4 k-points, cell with vacuum) to 12 min (175 atoms, 30 k-points, cell with vacuum) on 16 vCPUs, summing to 80 min.", "r²SCAN single point, 4 runs (35 atoms): from 40 s (28 k-points) to 58 s (48 k-points) on 4 vCPUs (AMD EPYC), summing to 3.3 min.", "r²SCAN single point, 2 runs (210 atoms, 25 k-points, cell with vacuum): 12 to 13 min each on 32 vCPUs (AMD EPYC).", "r²SCAN relaxation in a fixed cell, 9 runs (cell with vacuum): from 73 s (70 atoms, 10 k-points, 7 steps) to 24 min (175 atoms, 20 k-points, 11 steps) on 16 vCPUs (AMD EPYC), summing to 53 min.", "r²SCAN single point with band energies, 3 runs (cell with vacuum): from 2.5 min (105 atoms, 12 k-points, bands at 21 k-points) to 14 min (210 atoms, 9 k-points, bands at 14 k-points) on 16 vCPUs (AMD EPYC), summing to 20 min.", "r²SCAN single point with band energies (35 atoms, 24 k-points, bands at 1 k-point): 22 s on 4 vCPUs (AMD EPYC).", "HSE06 single point with band energies (35 atoms, 24 k-points, bands at 3 k-points): 97 s on 16 vCPUs (AMD EPYC).", "HSE06 single point, 2 runs (70 atoms, 4 k-points, cell with vacuum): 22 min each on 16 vCPUs (AMD EPYC).", "HSE06 single point, 2 runs (cell with vacuum): 2.9 h (105 atoms, 6 k-points) and 4.7 h (140 atoms, 4 k-points) on 32 vCPUs (Intel Xeon).", "Together these used 318 vCPU-hours.", "These runs were for 8 cuts of its faces together."]}}